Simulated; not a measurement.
{"formula": "La6Au5Sn", "space_group": "Cmmm", "property": "optical response and colour of a metal", "method": {"name": "r²SCAN", "program": "dft", "known_error": "In our tests on 21 metals, its reflectance near 633 nm missed the measured one by 4 percentage points in the median, but by 19 to 28 in copper, TiN and AuAl₂, and in an earlier test by 38 in VN."}, "notes": ["The spectrum is that of independent particles, without local fields or spin–orbit coupling. The free electrons' damping isn't calculated, but taken as 0.1 eV. The transitions between bands are smeared by 0.1 eV, and their lifetimes, which would smooth peaks and dips, are left out.", "A reflectance is a flat surface's at normal incidence, and the colour is that of its mirror reflection in daylight. They and ε are means over polarisations. The film is free-standing and has that mean ε, and the sunlight is AM1.5G. The sphere is far smaller than the wavelength, and a value for a range is a mean over photon energy.", "r²SCAN puts the filled d bands of Au too high, so any transitions from them begin too low, in a true metal by some tenths of an eV. r²SCAN misplaces the f levels of La, so the transitions from or to them are unreliable.", "The lowest plasmon is taken as the first energy at which ε₁ rises through zero with an ε₂ under 2, or under 5 if that zero is sharp. The strongest peak of energy loss can lie far higher. Over 8 eV ε₁ often grazes zero, so the plasmon can be many eV wide, and another zero could have counted. Its energy hasn't been tested against measurement."], "structure": {"cell": {"a": 5.336, "b": 16.141, "c": 7.662}, "sites": [["La", "4k", 0, 0, 0.239], ["La", "8n", 0, 0.3287, 0.2495], ["Au", "2b", 0.5, 0, 0], ["Au", "4i", 0, 0.167, 0], ["Au", "4j", 0, 0.1591, 0.5], ["Sn", "2c", 0.5, 0, 0.5]], "relaxed_in": "r²SCAN", "starting_structure": "a calculated one from the Alexandria database"}, "values": {"unscreened_plasma_energy_of_free_electrons_eV": 3.21, "least_unscreened_plasma_energy_over_polarisations_eV": 3.13, "polarisation_of_plasmon_and_onset": "none, as they are those of the mean ε", "lowest_plasmon_eV": 11.67, "interband_onset_eV": null, "reflectance_percent": {"450 nm": 50, "550 nm": 57, "633 nm": 61, "650 nm": 61}, "permittivity_at_633_nm": {"ε1": -7.4, "ε2": 15}, "interband_ε2": {"0.5 eV": 92, "0.75 eV": 49, "1 eV": 35, "1.25 eV": 25, "1.5 eV": 22, "2 eV": 14, "3 eV": 6.8, "5 eV": 8.2}, "plasmonic_quality_−ε1/ε2_at_633_nm": 0.49, "colour_CIELAB": {"L*": 80, "a*": 2, "b*": 8, "C*": 8}, "sunlight_absorbed_by_an_opaque_piece_percent": 38, "daylight_through_a_10_nm_film_percent": 35, "width_of_hyperbolic_range_eV": 0.0, "absorption_of_a_small_sphere_in_water_um2_per_um3": {"400 to 700 nm": 27, "700 to 1350 nm": 5.6}, "mean_interband_ε2_from_800_to_2500_nm": 40}, "ground_state": {"method": "r²SCAN", "program": "dft", "energy_above_hull_meV_per_atom": 76, "magnetic_order": "none"}, "notes_on_the_results": {"notes": ["The free electrons' plasma energy is 3.21 eV (3.3 along a, 3.1 along b and 3.3 along c). The mean ε₁ first rises through zero at 3.40 eV, but with an ε₂ of 5.6 that is too damped to count as a plasmon. The lowest zero that is sharp, or has little loss, is the plasmon at 11.67 eV.", "Up to 8 eV, the mean ε₂ of the transitions between bands has a local peak of 9.3 at 4.8 eV. It is already over 1 at 0.3 eV, the lowest energy that is looked at, so no onset is given. A clear window, in which it stays under 1 just above the plasmon, is looked for only where the plasmon lies under 5 eV.", "At 633 nm, depending on the polarisation, it reflects 62% along a, 60% along b and 62% along c, a contrast of 2 points.", "Between 0.5 and 5 eV, a small sphere of it in water absorbs with its most prominent peak at 3.16 eV, where its cross-section for each volume is 49 μm² per μm³ and ε is −1.7 + 6.3i for the polarisation that absorbs most. The sphere's plasmon needs ε₁ near −3.5 and a small ε₂.", "From 4.89 eV to 5.39 eV, ε₁ is negative for one polarisation and positive for another, and that is the widest of several such stretches. But to count as hyperbolic it has to be larger in size than ε₂ in both, and no such range is 0.05 eV wide. Within that stretch it comes nearest at 4.96 eV, where ε is −0.08 + 9.2i along a, −0.49 + 8.4i along b and 0.69 + 7.9i along c."]}, "run_times": {"this_property": ["r²SCAN single point with independent-particle optics (12 atoms, 192 k-points, 96-point k-mesh for the optics, 252 bands, k·p interpolation between the k-points): 3.9 min on 4 vCPUs (AMD EPYC)."]}}